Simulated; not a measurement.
{"formula": "FrIn(SeO4)2", "space_group": "P-3", "property": "spin–orbit splittings at the band edges", "method": {"name": "r²SCAN with spin–orbit coupling", "program": "dft", "known_error": "In our tests on 11 semiconductors with no atom heavier than tellurium, r²SCAN's split-off energies were typically 5% under the measured ones (in Carrier and Wei, arXiv:cond-mat/0403409), while its gaps are usually too narrow, and its spin splittings have had only one test against measurement (Sakano et al., arXiv:1205.3005)."}, "notes": ["The bands, and so the gap, were made self-consistent with spin–orbit coupling, with no atom moved.", "The crystal has an inversion, which with time reversal keeps every level twofold, so no band's spins are split.", "The remaining notes are on the crystal's structure and ground state.", "Nearly all the compounds of Fr from which the hull is built are copies of like elements' compounds, so a missing competing phase is likelier than usual.", "The gap in r²SCAN is typically 20 to 30% too narrow, by our tests."], "structure": {"cell": {"a": 5.169, "c": 9.37}, "sites": [["Fr", "1a", 0, 0, 0], ["In", "1b", 0, 0, 0.5], ["Se", "2d", "1/3", "2/3", 0.3044], ["O", "2d", "1/3", "2/3", 0.1316], ["O", "6g", 0.0447, 0.352, 0.3624]], "relaxed_in": "r²SCAN", "starting_structure": "a guess, made by putting other elements into another crystal's structure, with its cell estimated from like compounds, by learned potentials and a fit to DFT's volumes"}, "values": {"r²SCAN_gap_without_the_coupling_eV": 3.76, "r²SCAN_gap_with_the_coupling_eV": 3.71, "valence_top_at": "A", "conduction_bottom_at": "Γ", "valence_spin_splitting_meV": 0, "valence_spin_splitting_coefficient_α_eV_Å": 0, "conduction_spin_splitting_meV": 0, "conduction_spin_splitting_coefficient_α_eV_Å": 0}, "ground_state": {"method": "r²SCAN", "program": "dft", "energy_above_hull_meV_per_atom": 0, "magnetic_order": "none"}, "notes_on_the_results": {"notes": ["Without the coupling, neither edge is a threefold level that lies clear of the other bands, so no split-off energy is given."]}, "run_times": {"this_property": ["r²SCAN+SOC single point with band energies (12 atoms, 48 k-points, with a search for the band edges over many further k-points): 84 s on 16 vCPUs (AMD EPYC)."]}}